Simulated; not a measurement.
{"formula": "Sc2CoGa", "space_group": "Fm-3m", "property": "plasma frequency and Fermi velocity", "method": {"name": "r²SCAN", "program": "The DFT code and BoltzTraP2 26.3.1", "known_error": "In our tests on 28 metals, its plasma frequencies missed the measured ones by 13% in the median and were mostly too high, most of all in the magnets Fe and FeSn, at 1.7 and 2.6 times the measured."}, "notes": ["BoltzTraP2 interpolated the bands from 396 irreducible k-points. The sums over the Fermi surface are at 300 K, without spin–orbit coupling. The plasma frequency is Drude's, unscreened. All electrons are taken to have one mean free path λ, which isn't calculated. Correlations that make electrons heavier are left out.", "These are the figures of the magnetic order that is given, and can change much with that order.", "The remaining notes are on the crystal's structure and ground state.", "r²SCAN puts the magnetic metals Cr, Fe and Co too low in energy beside many of their compounds, so one that has been made can seem unstable, most of all where that element is among its competing phases.", "r²SCAN can give a metal moments that are too large, or that the real one lacks, and can choose the wrong order."], "values": {"plasma_frequency_eV": 1.86, "rms_fermi_velocity_1e5_m_per_s": 2.54, "resistivity_times_mean_free_path_1e-16_ohm_m2": 38.8}, "structure": {"cell": {"a": 6.533}, "sites": [["Sc", "8c", 0.25, 0.25, 0.25], ["Co", "4a", 0, 0, 0], ["Ga", "4b", 0.5, 0.5, 0.5]], "relaxed_in": "r²SCAN", "starting_structure": "a calculated one from the Alexandria database"}, "ground_state": {"method": "r²SCAN", "program": "dft", "energy_above_hull_meV_per_atom": 20, "magnetic_order": "antiferromagnetic"}, "notes_on_the_results": {"notes": ["On their own k-mesh, these sums have 0.36 states per eV and atom at the Fermi level.", "The remaining notes are on the crystal's structure and ground state.", "The crystal lies 20 meV per atom above another structure of this formula, one from Alexandria in space group P4/mmm."]}, "run_times": {"this_property": ["r²SCAN single point with band energies, 5 runs (8 atoms, 1,728 k-points, spin-polarised): from 20 s (bands at 144 k-points) to 96 s (bands at 320 k-points) on 16 vCPUs, summing to 3.5 min.", "BoltzTraP2, band interpolation and Boltzmann transport, 3 runs (8 atoms, 8 bands): from 4 s (144 irreducible k-points) to 5 s (396 irreducible k-points) on 4 vCPUs (AMD EPYC), summing to 14 s.", "Together these used 56 vCPU-minutes."]}}